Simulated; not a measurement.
{"formula": "NaAgGa2S4", "space_group": "I-4", "property": "Bader charges", "method": {"name": "r²SCAN, with Bader's analysis of the density", "program": "our DFT code", "known_error": "In our tests on over 100 crystals, our DFT code's and VASP's mean charges of an element differed by 0.01 e in the median, and by about 0.3 e at most, in perchlorates, where our DFT code's match a calculation with all the electrons."}, "notes": ["A Bader charge is not an oxidation state: in a salt it's usually smaller, and in an alloy it also counts how the atoms share the space.", "Our own script averages the atoms' charges, and gives any maximum of the density on a bond between two like atoms of a non-metal or metalloid to those atoms.", "The remaining notes are on the crystal's structure and ground state.", "r²SCAN puts Cu's and Ag's filled d levels too high, so such a compound's gap is typically 0.6 to 1.1 eV too narrow, and can close."], "structure": {"cell": {"a": 5.988, "c": 9.918}, "sites": [["Na", "2a", 0, 0, 0], ["Ag", "2c", 0, 0.5, 0.25], ["Ga", "2b", 0, 0, 0.5], ["Ga", "2d", 0, 0.5, 0.75], ["S", "8g", 0.1998, 0.2426, 0.629]], "relaxed_in": "r²SCAN", "starting_structure": "a calculated one from the Open Quantum Materials Database"}, "values": {"mean_charges_e": {"Na": 0.85, "Ag": 0.44, "Ga": 1.33, "S": -0.99}, "mean_basin_volumes_Å3": {"Na": 9.7, "Ag": 23.2, "Ga": 12.6, "S": 29.9}}, "ground_state": {"method": "r²SCAN", "program": "our DFT code", "energy_above_hull_meV_per_atom": 11, "magnetic_order": "none"}, "run_times": {"this_property": ["Our DFT code, r²SCAN single point with Bader charges (8 atoms, 245 k-points): 41 s on 4 vCPUs (Intel Xeon)."]}}